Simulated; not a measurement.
{"what": "Decomposition of CHCF in the gas", "formula": "C2HF", "about": "The first step by which one uncharged molecule falls into two, in the gas, which competes with atomic layer deposition. Routes of several steps, chains of radicals, reactions between molecules and those on surfaces weren't searched, and any of them can be far faster. The molecule is a precursor, a co-reactant or a possible by-product of a cycle that deposits a conductor, and may never have been made. Formulas show which atoms are joined, and no multiple bonds.", "method": {"program": "The DFT code, in Gaussian basis sets, with all electrons and scalar relativity (X2C), but for the values that are marked as in plane waves.", "search": "The learned potential OrbMol-v2 searched each species' shapes, conformers and spins. It also ranked the breaking of every bond outside a ring, and the usual eliminations, in which an atom or group moves through a ring of up to six to another that then leaves. It sought the saddles of up to six with low products. DFT followed the loss of each ligand from a metal, and what the potential found likeliest of the rest. Retro-ene steps, those that break two bonds of a ring, and most within one alkyl group weren't searched.", "structures": "The lowest few forms of each low spin, and the saddles, were relaxed in PBE0-D3(BJ), which also gave the harmonic vibrations. That used x2c-TZVPPall on C and H, and the energies' basis on other atoms.", "energies": "Single points on those structures, each with a search for lower electronic states, in x2c-TZVPPall (quadruple zeta from K on) with added diffuse functions, and with no counterpoise correction. Open shells are unrestricted, and so is a singlet where that lowers it. Each species has the spin that is lowest in ωB97M-V, which is the main method, and a saddle has the molecule's. ωB97M(2) is a double hybrid, which can fail badly for a partly filled d shell.", "CCSD(T)": "On restricted Hartree–Fock orbitals, in x2c-TZVPPall, plus MP2's change on going to x2c-QZVPPall with added diffuse functions. Hf to Hg instead have cc-pwCVTZ-PP and cc-pwCVQZ-PP, with core potentials. The valence is correlated, with any shells just under it. It isn't extrapolated to a complete basis.", "plane_waves": "Four functionals that are used on metals' surfaces are shown for comparison, and enter no rate. They are PAW single points on the same structures and spins, with 10 Å or more between periodic images, and cutoffs centred on 510 or 570 eV. RPBE has no dispersion, and optB88-vdW is close kin to rev-vdW-DF2, so their agreement shows little.", "thermal_terms": "An ideal gas of rigid rotors with unscaled harmonic vibrations, in one conformer. The entropy of modes under about 100 cm⁻¹ is damped by Grimme's formula. All the methods share these terms, and the spin–orbit shift.", "charges_and_bond_orders": "Intrinsic charges come from the DFT code's own form of intrinsic atomic orbitals, and bond orders are Wiberg–Mayer indices in similar orbitals.", "rates": "A channel with a saddle has transition-state theory's rate, with no tunnelling. One without is a rough ceiling, as no path was calculated: the equilibrium constant, times the rate at which its products would rejoin at every collision of hard spheres 5 Å across. That ceiling and kT/h cap every channel. A barrier to rejoining, a change of spin or the need to line up can make the real rate lower by powers of ten. Each is then slowed to 100 Pa of N2 by Lindemann and Hinshelwood's formula, with strong collisions and harmonic states. They're forward rates alone, and an error of 10 kJ/mol changes one 8-fold at 300 °C. The shared entropies' error can be tenfold too, and isn't in the spread."}, "check_against_measurements": "On 36 measured main-group bond enthalpies (nearly all to H, halogens or alkyls, and none of them to Ga or In), ωB97M-V is off by a mean of 10 kJ/mol (3.1%), and passes the marks that were set beforehand. Against 5 measured rates of silanes' and aluminium alkyls' eliminations at high pressure, the rates were off by a mean factor of 18.1 in ωB97M-V, 19.8 in PBE0-D3(BJ) and 86.0 in r²SCAN-D4. As free-energy barriers, in ωB97M-V, 8 differences between them of over 0.2 eV (0.68 on average) were 29% off, and 100% had the right sign. So ωB97M-V missed our pass mark (tenfold, with differences under 50% off and 85% right in sign). No transition metal's rate was checked, nor the slowing at low pressure.", "searched": {"starts_of_the_molecule": 24, "channels_ranked_by_the_learned_potential": 4, "saddles_sought": 0, "saddles_that_it_found": 0}, "doubts": ["A molecule with a ring or a multiple bond often falls apart fastest by a shift of hydrogen, a retro-ene step or its ring's opening, which the total lacks.", "Some of these results are doubtful; see the notes after them."], "channels": [{"reaction": "CHCF → CCF + H", "how": "a covalent bond breaks", "products_less_the_molecule": {"enthalpy_at_298_K_kJ_per_mol": {"ωB97M-V": 556.7, "PBE0-D3(BJ)": 546.7, "r²SCAN-D4": 534.1, "ωB97M(2)": 567.4, "CCSD(T)": 555.0}, "agreement": "They agree on its sign, and span 33 kJ/mol, or 6% of ωB97M-V's.", "the_same_in_plane_waves": {"rev-vdW-DF2": 545.2, "r²SCAN+rVV10": 533.8, "optB88-vdW": 539.7, "RPBE": 517.8}, "PBE0-D3(BJ)_entropy_at_298_K_and_1_bar_J_per_mol_K": 128}, "ceiling_on_the_forward_rate_at_300_°C": {"log10_per_s_in_100_Pa_of_N2": {"ωB97M-V": -36.7, "PBE0-D3(BJ)": -35.8, "r²SCAN-D4": -34.7, "ωB97M(2)": -37.6, "CCSD(T)": -36.5}, "in_ωB97M-V": {"at_high_pressure": {"log10_per_s": -33.4, "Arrhenius_energy_kJ_per_mol": 556, "log10_of_the_prefactor_per_s": 17.3}, "log10_of_the_share_of_10_Pa_of_this_reactant_that_this_step_alone_would_split_at_equilibrium": -20.0}}}, {"reaction": "CHCF → CHC + F", "how": "a covalent bond breaks", "products_less_the_molecule": {"enthalpy_at_298_K_kJ_per_mol": {"ωB97M-V": 558.9, "PBE0-D3(BJ)": 550.2, "r²SCAN-D4": 539.2, "ωB97M(2)": 548.6, "CCSD(T)": 534.9}, "agreement": "They agree on its sign, and span 24 kJ/mol, or 4% of ωB97M-V's.", "the_same_in_plane_waves": {"rev-vdW-DF2": 580.2, "r²SCAN+rVV10": 542.6, "optB88-vdW": 567.4, "RPBE": 542.6}, "spin–orbit_shift_within_those_kJ_per_mol (only degenerate radicals' and atoms' first-order lowering)": -1.7, "PBE0-D3(BJ)_entropy_at_298_K_and_1_bar_J_per_mol_K": 140}, "ceiling_on_the_forward_rate_at_300_°C": {"log10_per_s_in_100_Pa_of_N2": {"ωB97M-V": -36.9, "PBE0-D3(BJ)": -36.2, "r²SCAN-D4": -35.2, "ωB97M(2)": -36.0, "CCSD(T)": -34.8}, "in_ωB97M-V": {"at_high_pressure": {"log10_per_s": -33.5, "Arrhenius_energy_kJ_per_mol": 559, "log10_of_the_prefactor_per_s": 17.4}, "log10_of_the_share_of_10_Pa_of_this_reactant_that_this_step_alone_would_split_at_equilibrium": -19.8}}}], "these_channels_together": {"conditions": "10 Pa of the vapour in 100 Pa of N2. In ωB97M-V at 300 °C the fastest is CHCF → CCF + H, which has only a ceiling. It's for single molecules, with no oligomer counted.", "fastest_of_them_at_300_°C": {"ωB97M-V": "CHCF → CCF + H", "PBE0-D3(BJ)": "CHCF → CCF + H", "r²SCAN-D4": "CHCF → CCF + H", "ωB97M(2)": "CHCF → CHC + F", "CCSD(T)": "CHCF → CHC + F"}, "log10_of_the_ceiling_on_the_forward_rate_per_s": {"100 °C": {"ωB97M-V": -63.2, "PBE0-D3(BJ)": -61.9, "r²SCAN-D4": -60.2, "ωB97M(2)": -62.3, "CCSD(T)": -60.5}, "200 °C": {"ωB97M-V": -47.0, "PBE0-D3(BJ)": -46.0, "r²SCAN-D4": -44.7, "ωB97M(2)": -46.4, "CCSD(T)": -44.9}, "300 °C": {"ωB97M-V": -36.5, "PBE0-D3(BJ)": -35.6, "r²SCAN-D4": -34.6, "ωB97M(2)": -36.0, "CCSD(T)": -34.8}, "400 °C": {"ωB97M-V": -29.1, "PBE0-D3(BJ)": -28.4, "r²SCAN-D4": -27.6, "ωB97M(2)": -28.8, "CCSD(T)": -27.8}}, "spread_across_methods_in_powers_of_ten": {"100 °C": 3.0, "200 °C": 2.3, "300 °C": 1.9, "400 °C": 1.6}, "°C_at_which_the_ceiling_on_the_forward_rate_reaches_0.01_per_s": {"ωB97M-V": "over 800", "PBE0-D3(BJ)": "over 800", "r²SCAN-D4": "over 800", "ωB97M(2)": "over 800", "CCSD(T)": "over 800"}, "°C_at_which_CHCF → CCF + H_alone_would_split_1%_of_10_Pa_of_its_reactant_at_equilibrium": {"ωB97M-V": "over 800", "PBE0-D3(BJ)": "over 800", "r²SCAN-D4": "over 800", "ωB97M(2)": "over 800", "CCSD(T)": "over 800"}}, "species": [{"species": "CHCF", "spin_in_ωB97M-V": "singlet", "in_PBE0-D3(BJ)": {"bond_lengths_Å": {"C–H": [1.06], "C–C": [1.19], "C–F": [1.27]}, "dipole_moment_D": 0.57, "highest_filled_level_eV": -8.33, "orbital_gap_eV": 8.15, "zero_point_energy_kJ_per_mol": 54.1, "entropy_at_298_K_J_per_mol_K": 229, "atoms_Å": "C 0.000 0.000 0.000; H 0.749 -0.326 0.679; C -0.841 0.366 -0.762; F -1.736 0.757 -1.573"}}, {"species": "CHC", "spin_in_ωB97M-V": "doublet", "in_PBE0-D3(BJ)": {"bond_lengths_Å": {"C–C": [1.2], "C–H": [1.06]}, "atoms_Å": "C 0.000 0.000 0.000; C 0.025 -1.120 -0.431; H 0.048 -2.114 -0.813"}}, {"species": "F", "spin_in_ωB97M-V": "doublet"}, {"species": "CCF", "spin_in_ωB97M-V": "doublet", "in_PBE0-D3(BJ)": {"bond_lengths_Å": {"C–C": [1.27], "C–F": [1.26]}, "atoms_Å": "C 0.000 0.000 0.000; C 0.690 -0.997 -0.373; F 1.672 -1.742 -0.641"}}, {"species": "H", "spin_in_ωB97M-V": "doublet"}], "relaxed_again_in_plane_waves": {"method": "From the same search, relaxed in rev-vdW-DF2 with the spin held, and with vibrations by finite differences. Its entropy is harmonic, at 1 bar, with softer modes raised to 50 cm⁻¹.", "species": [{"species": "CHCF", "in_rev-vdW-DF2": {"spin": "singlet", "entropy_at_298_K_J_per_mol_K": 232, "wavenumbers_cm⁻¹_(imaginary_as_negative)": "356 358 559 561 1055 2249 3404"}}]}, "notes_on_the_results": {"doubts": ["CCSD(T) is unsure for CCF, whose T1 diagnostic is 0.094.", "The DFT code warned of CCF in CCSD(T) (reference not lowest), so that method's value is less sure."]}, "run_times": ["search over shapes, conformers and spins, with the learned potential OrbMol-v2, 3 runs (3 to 4 atoms): 9 to 21 s each on 4 vCPUs (AMD EPYC).", "rev-vdW-DF2 relaxations and vibrations in plane waves, in the DFT code (4 atoms): 248 s on 8 vCPUs (AMD EPYC).", "single points in four functionals in plane waves, in the DFT code, 6 runs (1 to 4 atoms): 52 to 127 s each on 8 vCPUs (AMD EPYC).", "PBE0-D3(BJ) relaxations and vibrations, in the DFT code, 5 runs (1 to 4 atoms): 3 to 59 s each on 4 vCPUs (AMD EPYC).", "single points in four functionals, with PBE0's charges and bond orders, in the DFT code, 5 runs (1 to 4 atoms): 4 to 26 s each on 4 vCPUs (AMD EPYC).", "survey of the ways to fall apart, with the learned potential OrbMol-v2 (4 atoms): 23 s on 4 vCPUs (AMD EPYC).", "CCSD(T) in a triple-zeta basis, and MP2 in a quadruple-zeta one, in the DFT code, 6 runs (1 to 4 atoms): 2 to 40 s each on 4 vCPUs (AMD EPYC, Intel Xeon)."]}